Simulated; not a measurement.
{"formula": "Y11Au4In9", "space_group": "Cmmm", "property": "magnetic ground state among collinear orders", "method": {"name": "r²SCAN", "program": "dft", "known_error": "On metals with no moment on V to Ni or in an f shell in our tests, it told rightly whether a magnet has a net moment or is an antiferromagnet in 4 of 7, gave moments to 7 of 18 that have no magnetic order, and made weak magnets' moments several times too large. Its competing phases and elements may have used any of our builds. Put on one zero, their energies agreed within 0.13 meV per atom in nine of ten, but about one magnetic run in fifty ended in another state."}, "notes": ["The moments are spins alone, and a site's is that within a sphere whose radius is about 0.4 of its atom's shortest bond.", "A label such as Y3 counts that element's sites, in the structure's order.", "The values with spin–orbit coupling rest on a further run, with no atom moved and the spins started along c. All the others leave it out."], "caution": "Some of these results are doubtful; see the notes after them.", "values": {"magnetic_order": "ferromagnetic", "kind_of_order_is_decided_in_this_method": false, "net_moment_μB_per_formula_unit": 0.33, "magnetisation_T": 0.006, "site_moments_μB": {"Y3": 0.09}, "spin_polarisation_at_fermi_level_percent": -3, "with_spin_orbit": {"net_spin_moment_μB_per_formula_unit": 0.53}, "without_it_on_the_same_k_points": {"net_spin_moment_μB_per_formula_unit": 0.56}, "list_of_orders": [{"order": "parallel spins", "energy_meV_per_magnetic_atom": 0}, {"order": "no moments", "energy_meV_per_magnetic_atom": 2.5}]}, "structure": {"cell": {"a": 14.668, "b": 22.12, "c": 3.726}, "sites": [["Y", "2a", 0, 0, 0], ["Y", "4g", 0.3038, 0, 0], ["Y", "4i", 0, 0.1611, 0], ["Y", "4i", 0, 0.3692, 0], ["Y", "8p", 0.2406, 0.1724, 0], ["Au", "8q", 0.1512, 0.3999, 0.5], ["In", "2c", 0.5, 0, 0.5], ["In", "8q", 0.106, 0.2609, 0.5], ["In", "8q", 0.1413, 0.0726, 0.5]], "relaxed_in": "r²SCAN", "starting_structure": "a calculated one from the Alexandria database"}, "ground_state": {"method": "r²SCAN", "program": "dft", "energy_above_hull_meV_per_atom": 0}, "notes_on_the_results": {"notes": ["By their coarse meshes of k-points, the list's energies can be several meV off.", "The polarisation is averaged over about 0.1 eV, and is negative since it favours the minority spin.", "The magnetic order is undecided, since the lowest states are too close to rank with confidence. One of them has no moments, and the values are for another. DFT often gives a metal weak moments that the real one lacks, so this one's may not be real.", "No state is clearly lower than this one, of those found from seven collinear starts. The list's distances and energies, per magnetic atom, are from rougher runs with fewer k-points, on the structure relaxed from parallel spins. With the full k-points, and relaxed only where that promised a gain, the best other state lies 1.5 meV per magnetic atom higher. One rougher run, whose opposed spins are slight within the atomic spheres, ended 0.2 meV per magnetic atom below parallel spins, and isn't counted among the other states. The atoms that count as magnetic here are 2/11 of the Y."]}}